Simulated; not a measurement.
{"formula": "Cs2Bi(CO3)2", "space_group": "C2/m", "property": "refractive index and optical absorption", "method": {"name": "r²SCAN by independent particles, moved to HSE06's gap, without excitons, local fields, phonons or spin–orbit coupling", "program": "dft", "known_error": "We have no test on magnets, and in our tests on 54 other crystals with direct gaps over 1.2 eV, it missed the refractive index measured below the gap by 3% on average."}, "notes": ["The onsets share the error of HSE06's gap. We have no test on such magnets, and in our tests on 44 magnetic insulators of 3d metals HSE06 missed the measured gap by 0.7 eV on average.", "The remaining notes are on the crystal's structure and ground state.", "With spin–orbit coupling a gap in r²SCAN is usually too narrow, so it needn't be nearer the real one than the gap without.", "r²SCAN can choose the wrong magnetic order, or give one to a crystal that really has none."], "caution": "Some of these results are doubtful; see the notes after them.", "structure": {"cell": {"a": 12.275, "b": 5.215, "c": 7.318, "beta": 114.61}, "sites": [["Cs", "4i", 0.1866, 0, 0.6926], ["Bi", "2a", 0, 0, 0], ["C", "4i", 0.4914, 0, 0.7787], ["O", "4i", 0.4011, 0, 0.0888], ["O", "8j", 0.0652, 0.2857, 0.2885]], "relaxed_in": "r²SCAN", "starting_structure": "a calculated one from the Alexandria database"}, "values": {"refractive_index_at_long_wavelengths": 1.77, "electronic_permittivity": 3.13, "refractive_index_at_589_nm": 2.14, "refractive_index_at_589_nm_by_polarisation": {"at 22° from a": 1.71, "at 47° from c": 1.8, "along b": 2.76}, "birefringence_at_long_wavelengths": 0.21, "birefringence_at_589_nm": 1.048, "abbe_number": null, "onset_of_direct_absorption_at_1_per_μm_eV": 2.14, "onset_above_band_gap_eV": 0.02, "onset_of_direct_absorption_at_10_per_μm_eV": 2.14, "direct_absorption_at_589_nm_per_μm": 0, "efficiency_of_an_ideal_solar_cell_0.5_μm_thick_by_direct_absorption_percent": 3.1}, "ground_state": {"method": "r²SCAN", "program": "dft", "energy_above_hull_meV_per_atom": 66, "magnetic_order": "antiferromagnetic"}, "notes_on_the_results": {"notes": ["Every transition is moved up by 0.55 eV, which makes the least direct gap 2.14 eV, as in HSE06. The band gap in HSE06 is 2.12 eV, and without phonons nothing is absorbed between the two.", "The transition across r²SCAN's least direct gap is weak: its Kane energy 2|p|²/m is 0.11 eV, as a mean over polarisations. No transition at that point up to 3.0 eV higher has a mean Kane energy of 1 eV. But absorption is strong just above that gap, so the transition across the least direct gap doesn't describe the edge.", "Some polarisation reaches 1 per μm at 2.14 eV, but from 2.24 to 3.38 eV none does, and only at 4.54 eV do they all. The first polarisation lies along b and the last at 38° from c, 89° apart. In between, the strongest absorption falls back to 0.00 per μm, at 2.36 eV.", "Up to 9 eV, the mean ε₂, smoothed by 0.1 eV, has peaks of 2.7 at 5.4 eV, 2.9 at 6.8 eV, 2.8 at 7.4 eV and 3.3 at 8.5 eV.", "The mean index doesn't rise from 656 nm to 486, where it is 1.85 and 1.78, so it has no Abbe number.", "Sunlight (AM1.5G) offers 12.2 mA/cm² above the band gap of 2.12 eV, of which a film 500 nm thick on a mirror, with no reflection at its front, absorbs 1.9. With only the radiative loss of a perfect absorber with that gap, a film's efficiency would be 3.1%.", "In a magnet one shift for all transitions is crude, and those within an ion's own shell, which colour many such crystals, are missing. Local fields, which are strong in a molecule or a molecular ion, would lower the index most along its bonds, and can halve the birefringence, though they hardly changed a carbonate's. If p, d or f levels of Bi form a band edge, spin–orbit coupling mixes them, which can brighten a weak or forbidden transition, though not one that parity forbids, and can shrink the spread between polarisations.", "Spin–orbit coupling, which is left out, narrows the band gap by an estimated 0.34 eV, and may move the onsets by as much. The absorption at 589 nm could then be much stronger. A solar cell's efficiency could be far from this one.", "A weaker band lies below the main absorption, and the onset at 1 per μm may be either's.", "The remaining notes are on the crystal's structure and ground state.", "The crystal's relaxation moved far from the starting structure.", "Where a spin is spread over several atoms, as here, the gap in r²SCAN was typically about half of HSE06's in our tests."]}, "run_times": {"this_property": ["HSE06 single point with band energies (22 atoms, 18 k-points, bands at 9 k-points, spin-polarised): 81 s on 16 vCPUs (Intel Xeon).", "r²SCAN single point with independent-particle optics (22 atoms, 120 k-points, 160 bands, k·p interpolation between the k-points, spin-polarised): 2.1 min on 16 vCPUs (Intel Xeon).", "r²SCAN single point with independent-particle optics (22 atoms, 120 k-points, 1 k-point for the optics, 35 empty bands, spin-polarised): 59 s on 16 vCPUs (Intel Xeon).", "Together these used 71 vCPU-minutes."]}}